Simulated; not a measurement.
{"material": "amorphous Al₅₀Y₃₉Hf₁₁ oxide", "family": "amorphous high-κ oxides", "design": {"base": "Al", "second": "Hf", "second_percent": 11, "third": "Y", "third_percent": 39, "fourth": null, "fourth_percent": 0, "nitrogen": 0}, "nominal_atomic_percent": {"Al": 19.57, "Hf": 4.31, "O": 60.86, "Y": 15.26}, "method": "The learned potential PET-MAD-S 1.6 cooled 6 melts of about 98 atoms (starting temperature 3500 to 3900 K) at 77 to 87 K/ps, with its pressure corrected to DFT's, to 45% of their starting temperature, and then to 300 K in a few ps. r²SCAN+rVV10 then relaxed each glass's atoms and volume at 0 K. Springs kept the hot anions from pairing. So fast a quench leaves more disorder than a real glass has, and the composition may really crystallise or unmix. VASP then calculated the cells in r²SCAN+rVV10 at one k-point, without spin. A cell counts as relaxed if no force is over 0.15 eV/Å. A learned potential proposes how the ions follow a strain or a field, and directions in which it slides are pinned. That can leave one cell's modulus a fifth too high. The moduli are Voigt's averages, an upper bound. Neighbours are counted within 1.32 times the cation's usual distance to its three nearest anions, and their means are over the cations. The mean bond length averages each kind of bond's median. The formation energy is from the elements' crystals and molecules, whose runs had their own cutoff and k-meshes, with no correction. The electrons' responses are plain r²SCAN's. The spectrum is of independent electrons on a finer mesh, with the empty bands raised by HSE06's shift. Tauc's line is fitted where α is 30,000 to 200,000 per cm, and no gap is given where it ends well below the cells' lowest transitions. The index is at 633 nm, from ε∞ in a finite field, with that spectrum's dispersion.", "check_against_measurements": {"summary": "Against measurements on dense films and bulk glasses of oxides and oxynitrides, this method's mean error, and its root-mean-square error in a change, were: density 1% low and 5% (45 cases); Young's modulus 18% low and 21% (29 cases); index 1% high and 3% (34 cases); dielectric constant κ 3% low and 37% (76 cases); Tauc gap 13% low and 23% (31 cases, and 1 with no value). Over amorphous materials of all sorts, they were 1% high and 2% for 50 bond lengths, and 1% high and 13% for 53 coordination numbers. No formation energy or thermal conductivity was compared.", "properties": {"density": {"bar": "met", "least_change_taken_as_resolved": "12%"}, "Young's modulus": {"bar": "missed, with an error in a change of 21% (23% among films), against a bar of 11% and 64% for predicting no change", "least_change_taken_as_resolved": "26%"}, "refractive index": {"bar": "missed, with an error in a change of 4.1% among films, against a bar of 3.5% and 19% for predicting no change", "least_change_taken_as_resolved": "7%"}, "dielectric constant κ": {"bar": "missed, with an error in a change of 37% (45% among films), against a bar of 15% and 90% for predicting no change", "least_change_taken_as_resolved": "57%"}, "Tauc gap": {"bar": "missed, with an error in a change of 23%, against a bar of 9% and 39% for predicting no change", "least_change_taken_as_resolved": "26%"}, "mean bond length": {"bar": "missed, with an error in a change of 2.7% among films, against a bar of 2% and 22% for predicting no change", "least_change_taken_as_resolved": "4%"}, "mean coordination number": {"bar": "missed, with an error in a change of 13% (15% among films), against a bar of 10% and 69% for predicting no change", "least_change_taken_as_resolved": "17%"}}}, "density_g_per_cm3": {"mean": 4.838, "standard_error": 0.042, "cells": 6}, "youngs_modulus_gpa": {"mean": 134.062, "standard_error": 4.715, "cells": 6}, "refractive_index": {"mean": 1.854, "standard_error": 0.006, "cells": 4}, "static_dielectric_constant": {"mean": 14.421, "standard_error": 0.335, "cells": 4}, "tauc_gap_ev": {"mean": 5.815, "standard_error": 0.061, "cells": 4}, "mean_coordination": {"mean": 5.476, "standard_error": 0.034, "cells": 6}, "mean_bond_length_angstrom": {"mean": 2.082, "standard_error": 0.004, "cells": 6}, "formation_energy_ev_per_atom": {"mean": -3.551, "standard_error": 0.004, "cells": 6}, "reuss_lower_bound_on_youngs_modulus_gpa": 126.118, "neighbours": {"Al": {"O": {"number": 4.43, "median_distance_angstrom": 1.793}}, "Hf": {"O": {"number": 6.04, "median_distance_angstrom": 2.079}}, "O": {"Al": {"number": 1.419, "median_distance_angstrom": 1.793}, "Hf": {"number": 0.424, "median_distance_angstrom": 2.079}, "Y": {"number": 1.68, "median_distance_angstrom": 2.328}}, "Y": {"O": {"number": 6.644, "median_distance_angstrom": 2.328}}}, "spectrum": {"note": "Near and below the gap it includes the defect states that so fast a quench leaves.", "photon_energy_ev": [4.8, 5.3, 5.8, 6.3, 6.8, 7.3, 7.8, 8.3, 8.8], "epsilon_2": [0.0, 0.002, 0.044, 0.193, 0.605, 1.413, 2.475, 3.266, 3.704]}, "notes_on_the_results": {"remarks": ["HSE06's highest filled and lowest empty levels at Γ, which may be a defect's, lie 5.37, 5.39, 5.52, 5.78 eV apart in the cells. It puts the six levels on each side of the gap 1.13 eV further apart, on average, than r²SCAN does.", "Tauc's line is fitted to the cells' mean r²SCAN spectrum of independent electrons, raised by that much, where α is 30,000 to 200,000 cm⁻¹. α first reaches 10,000 cm⁻¹ at 5.95 eV and 100,000 cm⁻¹ at 6.85 eV.", "The cells' own indices are 1.844, 1.850, 1.872, 1.848, and those cells' mean density is 4.847 g/cm³."]}, "run_times": ["melt and quench on the learned potential PET-MAD-S 1.6 (with VASP's single points, to correct its pressure), 6 runs (97 to 100 atoms): 6,516 to 7,230 s each on 4 vCPUs (AMD EPYC).", "r²SCAN+rVV10 relaxation in VASP, 6 runs (97 to 100 atoms): 260 to 553 s each on 16 vCPUs (AMD EPYC, Intel Xeon).", "r²SCAN response to a field in VASP, 4 runs (97 to 100 atoms): 1,407 to 1,651 s each on 16 vCPUs (AMD EPYC).", "r²SCAN+rVV10 force constants in VASP, 4 runs (97 to 100 atoms): 539 to 787 s each on 16 vCPUs (AMD EPYC, Intel Xeon).", "r²SCAN+rVV10 elastic constants in VASP, 6 runs (97 to 100 atoms): 714 to 1,302 s each on 16 vCPUs (AMD EPYC, Intel Xeon).", "HSE06 levels in VASP, 4 runs (97 to 100 atoms): 163 to 250 s each on 16 vCPUs (AMD EPYC, Intel Xeon).", "r²SCAN optical spectrum in VASP, 4 runs (97 to 100 atoms): 579 to 1,053 s each on 16 vCPUs (AMD EPYC, Intel Xeon)."]}